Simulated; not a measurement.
{"material": "amorphous SiO₂/largely crystalline HfO₂ with an oxide layer of 50% Mg and 50% Po, at 10.9×10¹⁴ cations/cm²", "family": "thinner and thicker dipole layers between amorphous silica and largely crystalline hafnia", "design": {"dopant": "Mg", "codopant": "Po", "share": 50, "cations": 12}, "added_cations_1e14_per_cm2": {"Mg": 5.44, "Po": 5.44}, "method": "Learned potentials made this structure. NEP89 quenched the two films, and PET-MAD relaxed them, and then, with every mass set to 25 u, melted the middle of the stack at 5000 K, held it at 3200 K for 4.5 ps, cooled it to 1400 K in 9 ps and then to 100 K, and relaxed it. r²SCAN at 500 eV (PAW, Γ point, dipole correction) then relaxed it for up to 12 steps, towards 0.12 eV/Å. Atoms tagged 0 stayed where the potentials put them, and those tagged 2 moved as one body. The undoped stacks' and crystalline oxides' values were calculated beforehand in the DFT code, with the same PAW files. A threshold shift is the vacuum step of a blank, which is the same stack with a layer of HfO₂, less this stack's. The blank's layer has as many cations as this one. What HSE06 adds to the blank is taken from a blank with eight. No cell was tested for whether bonds still join the silica to the hafnia.", "check_against_measurements": "At this dose the method failed its check. With La, Al and Y, mean shifts from the blank were 0.37 V off, where predicting no shift gives 0.29, though the three came out in the measured order. From the stack with no layer, which wasn't the check's zero, they were 0.20 V off. The measured values were interpolated or scaled from other doses, and the other elements and quantities are unchecked at this one. Measured with Mg alone, in other stacks: −0.2 V (Ritzenthaler et al., ICICDT 2015) and −0.5 V (Sato et al., VLSI Symposium 2008), both at unknown doses. No measured shift was compared for Po.", "limits": "There is no silicon channel, gate metal or fixed charge, and the layer was put at the interface by hand. The potentials have no explicit long-range electrostatics. PET-MAD's energies favour large dipoles more than r²SCAN's do, so it probably exaggerates differences between layers. The slab's free faces can set its gap. The melt's height is fixed by an assumed volume for each oxide, which the added thickness mostly repeats.", "note": "This is one small glass. Its step scatters from glass to glass by 0.6 to 1.2 V, depending on the layer, so only the mean of many is a prediction. A state's shares are as the DFT code divides it among the atoms, and another division would give other shares.", "zero_of_the_shifts": "The blank only adds HfO₂ to HfO₂, which should shift nothing, yet its vacuum step lies 0.41 ± 0.05 V from that of the stack with no layer, for an unknown cause. So the zero of these shifts is unsure by about that much, and those from the blank were mostly more negative than the measured ones.", "threshold_shift_of_all_cells_V": {"mean": -0.661, "standard_error": 0.072, "cells": 127, "mean_from_the_stack_with_no_layer": -0.252}, "r2SCAN": {"vacuum_step_hafnia_less_silica_eV": -2.245, "slab_gap_eV": 1.297, "highest_filled_state_shares": {"O": 0.95, "Si": 0.03, "Hf": 0.0, "Po": 0.0, "Mg": 0.02}, "lowest_empty_state_shares": {"O": 0.47, "Si": 0.01, "Hf": 0.03, "Po": 0.47, "Mg": 0.02}, "threshold_shift_V": 0.588, "largest_force_left_eV_per_angstrom": 0.244, "dopants": {"Mg": {"effective_coordination_number": 4.15, "oxygen_bond_angstrom": 2.012, "share_of_its_oxygens_on_Si": 0.3, "share_of_its_oxygens_on_Hf": 0.65}, "Po": {"effective_coordination_number": 3.86, "oxygen_bond_angstrom": 2.098, "share_of_its_oxygens_on_Si": 0.57, "share_of_its_oxygens_on_Hf": 0.3}}, "Si_O_Si_bridges": 37, "oxygens_on_one_Si": 22, "O_O_bonds": 0}, "structure_from_the_learned_potentials": {"cell_angstrom": [10.5, 10.5, 30.0], "elements": "O O O O O O O O Si O Si O O O Si O Si O O Si O Si O O Si Si Si O O O Si O O O Si O Si O O O Si O O O O O O O O Si Si Si Si O Si O O O O Si O O Si O Si O Si O O O Si Si Hf O O Hf Hf O O O O Hf O O O O O Hf O Hf O O O O Hf O O Hf O Hf O Hf O O O O O O Hf O O O O Hf Hf Hf O Hf O O Hf O O O Hf O Hf O O O Hf Hf O O Hf O Hf O O O Hf O Hf O Po O O O Mg O O Mg Po O O O O Po Mg O Mg Po O O Mg O Po Po O Mg O O O O", "tags": "001010101101101100101000000111100101010101101000101000101111001110101011212122221212212111121121211212122211222212112122112122122122112111121211111111111111111111111111111111", "positions_angstrom": [[5.346, 7.885, 5.565], [6.791, 5.822, 5.966], [5.249, 7.416, 12.433], [0.037, 2.566, 6.781], [5.558, 4.176, 12.514], [3.437, 4.273, 8.2], [9.814, 1.532, 9.255], [1.665, 0.792, 5.813], [1.125, 4.125, 14.007], [9.536, 4.661, 10.326], [1.586, 2.216, 6.575], [7.062, 4.804, 9.686], [10.162, 8.101, 11.218], [2.336, 8.826, 7.311], [8.262, 0.962, 9.437], [5.236, 9.91, 11.756], [7.77, 0.373, 6.414], [4.191, 5.452, 5.941], [3.278, 4.602, 17.37], [1.474, 7.513, 7.788], [6.08, 1.346, 16.146], [8.383, 5.905, 6.235], [7.542, 0.557, 8.009], [5.347, 9.317, 7.761], [9.937, 8.491, 6.025], [5.214, 8.133, 8.876], [2.143, 9.734, 5.95], [10.344, 2.463, 11.618], [8.349, 1.231, 14.51], [3.835, 8.404, 9.664], [9.051, 9.272, 11.487], [5.153, 6.782, 7.961], [8.458, 3.424, 8.1], [1.43, 0.631, 10.524], [2.932, 2.97, 9.015], [1.091, 0.601, 21.172], [5.375, 6.476, 6.363], [3.797, 2.521, 18.513], [8.534, 5.994, 7.86], [1.651, 6.436, 11.858], [9.028, 3.075, 6.602], [9.575, 10.082, 12.777], [8.091, 3.443, 12.436], [8.937, 9.77, 6.114], [10.368, 4.573, 13.058], [9.098, 7.178, 5.488], [3.725, 9.862, 5.509], [1.899, 6.135, 7.008], [8.612, 10.016, 10.174], [8.52, 4.809, 8.97], [6.068, 8.505, 11.567], [2.922, 4.879, 6.769], [5.168, 9.394, 6.133], [10.449, 7.977, 7.479], [1.489, 1.219, 15.242], [0.84, 8.941, 5.246], [6.348, 8.11, 10.012], [1.518, 3.21, 9.825], [0.292, 0.172, 14.985], [0.539, 1.943, 10.243], [6.382, 10.398, 5.7], [2.355, 1.893, 7.961], [1.248, 7.729, 10.96], [4.15, 2.521, 9.959], [9.31, 0.014, 14.322], [8.192, 1.866, 5.905], [4.384, 3.381, 17.207], [2.261, 3.598, 5.977], [1.471, 7.338, 9.396], [8.988, 4.465, 5.75], [7.024, 4.448, 13.148], [9.537, 3.85, 11.78], [4.076, 2.376, 24.329], [2.048, 7.458, 17.161], [2.787, 4.129, 24.699], [1.981, 7.616, 19.195], [1.411, 4.128, 23.229], [0.288, 9.378, 22.933], [8.068, 5.871, 22.738], [8.063, 9.373, 22.738], [6.459, 2.206, 19.207], [4.073, 9.376, 24.33], [5.066, 9.741, 14.897], [5.542, 5.877, 22.931], [5.227, 7.626, 24.75], [1.006, 2.638, 14.631], [2.814, 9.376, 22.746], [6.828, 5.914, 16.384], [3.939, 10.444, 17.406], [5.043, 2.302, 20.621], [8.993, 3.431, 19.828], [8.033, 7.625, 24.69], [9.183, 0.695, 20.433], [9.43, 3.019, 16.725], [1.41, 7.629, 23.231], [1.169, 3.965, 21.073], [2.782, 0.626, 24.701], [2.551, 0.512, 18.709], [3.859, 3.946, 20.66], [4.078, 5.876, 24.327], [8.91, 8.493, 19.547], [6.662, 4.128, 23.224], [8.637, 0.149, 17.691], [10.473, 7.629, 24.754], [5.229, 4.127, 24.752], [2.784, 7.629, 24.702], [3.746, 0.784, 20.384], [6.314, 4.112, 21.088], [9.321, 9.376, 24.322], [2.818, 5.88, 22.746], [0.291, 2.378, 22.933], [5.537, 9.378, 22.934], [9.027, 6.188, 15.713], [9.323, 2.377, 24.323], [4.853, 9.536, 20.792], [10.359, 2.354, 20.77], [5.224, 0.627, 24.754], [7.262, 4.073, 19.183], [8.031, 0.629, 24.687], [10.471, 0.627, 24.751], [2.947, 6.133, 16.095], [0.894, 9.644, 18.887], [8.034, 4.129, 24.7], [6.896, 7.226, 14.785], [6.654, 0.628, 23.222], [8.065, 2.385, 22.739], [10.059, 4.855, 16.919], [0.294, 5.879, 22.938], [10.476, 4.126, 24.753], [7.407, 7.783, 17.424], [1.408, 0.628, 23.229], [9.323, 5.875, 24.325], [1.013, 7.826, 20.971], [5.736, 7.665, 21.127], [6.657, 7.628, 23.221], [4.916, 6.668, 16.276], [4.888, 5.738, 20.796], [6.12, 9.532, 19.22], [3.349, 8.962, 19.548], [2.816, 2.374, 22.747], [2.225, 4.097, 19.368], [5.539, 2.378, 22.933], [10.341, 9.524, 20.703], [0.814, 5.264, 18.41], [3.582, 5.706, 12.296], [2.216, 8.916, 11.561], [7.717, 5.86, 12.71], [2.568, 4.18, 13.27], [7.026, 7.711, 19.426], [7.247, 1.808, 10.279], [8.235, 5.207, 17.788], [6.036, 3.274, 10.356], [4.752, 1.339, 14.417], [7.042, 4.31, 14.823], [1.133, 5.1, 15.374], [4.008, 2.804, 15.726], [6.184, 5.898, 19.298], [9.25, 8.722, 17.395], [7.764, 2.577, 15.675], [3.164, 6.119, 19.738], [5.057, 7.78, 14.357], [5.797, 9.914, 16.894], [3.426, 6.608, 14.129], [8.758, 9.166, 15.169], [7.487, 0.507, 19.577], [1.581, 1.182, 16.871], [3.38, 10.252, 10.554], [8.709, 7.19, 13.887], [5.898, 4.022, 17.319], [10.235, 1.502, 17.628], [1.081, 2.248, 19.089], [7.647, 8.59, 12.145], [6.19, 0.601, 21.207], [2.818, 0.7, 14.449]]}, "structure_after_r2SCAN": {"cell_angstrom": [10.5, 10.5, 30.0], "elements": "O O O O O O O O Si O Si O O O Si O Si O O Si O Si O O Si Si Si O O O Si O O O Si O Si O O O Si O O O O O O O O Si Si Si Si O Si O O O O Si O O Si O Si O Si O O O Si Si Hf O O Hf Hf O O O O Hf O O O O O Hf O Hf O O O O Hf O O Hf O Hf O Hf O O O O O O Hf O O O O Hf Hf Hf O Hf O O Hf O O O Hf O Hf O O O Hf Hf O O Hf O Hf O O O Hf O Hf O Po O O O Mg O O Mg Po O O O O Po Mg O Mg Po O O Mg O Po Po O Mg O O O O", "tags": "001010101101101100101000000111100101010101101000101000101111001110101011212122221212212111121121211212122211222212112122112122122122112111121211111111111111111111111111111111", "positions_angstrom": [[5.346, 7.885, 5.565], [6.791, 5.822, 5.966], [5.309, 7.414, 12.281], [0.037, 2.566, 6.781], [5.588, 4.248, 12.44], [3.437, 4.273, 8.2], [9.834, 1.54, 9.222], [1.665, 0.792, 5.813], [1.252, 4.108, 13.802], [9.599, 4.664, 10.268], [1.586, 2.216, 6.575], [7.087, 4.783, 9.709], [10.171, 8.027, 11.204], [2.336, 8.826, 7.311], [8.296, 0.939, 9.41], [5.26, 9.961, 11.741], [7.77, 0.373, 6.414], [4.191, 5.452, 5.941], [3.499, 4.564, 17.097], [1.474, 7.513, 7.788], [6.218, 1.267, 15.934], [8.383, 5.905, 6.235], [7.542, 0.557, 8.009], [5.347, 9.317, 7.761], [9.937, 8.491, 6.025], [5.214, 8.133, 8.876], [2.143, 9.734, 5.95], [10.363, 2.44, 11.586], [8.455, 1.27, 14.328], [3.852, 8.389, 9.693], [9.105, 9.263, 11.373], [5.153, 6.782, 7.961], [8.458, 3.424, 8.1], [1.466, 0.631, 10.45], [2.932, 2.97, 9.015], [1.353, 0.608, 20.824], [5.375, 6.476, 6.363], [4.031, 2.483, 18.216], [8.534, 5.994, 7.86], [1.736, 6.413, 11.816], [9.028, 3.075, 6.602], [9.686, 10.131, 12.593], [8.133, 3.473, 12.355], [8.937, 9.77, 6.114], [10.436, 4.586, 12.954], [9.098, 7.178, 5.488], [3.725, 9.862, 5.509], [1.899, 6.135, 7.008], [8.713, 9.956, 10.029], [8.52, 4.809, 8.97], [6.114, 8.57, 11.507], [2.922, 4.879, 6.769], [5.168, 9.394, 6.133], [10.449, 7.977, 7.479], [1.651, 1.2, 14.985], [0.84, 8.941, 5.246], [6.396, 8.196, 9.954], [1.535, 3.218, 9.836], [0.409, 0.18, 14.794], [0.556, 1.94, 10.205], [6.382, 10.398, 5.7], [2.355, 1.893, 7.961], [1.273, 7.696, 10.953], [4.16, 2.499, 9.939], [9.416, 0.055, 14.133], [8.192, 1.866, 5.905], [4.602, 3.34, 16.912], [2.261, 3.598, 5.977], [1.497, 7.346, 9.391], [8.988, 4.465, 5.75], [7.083, 4.533, 12.992], [9.582, 3.85, 11.703], [4.352, 2.391, 23.998], [2.177, 7.501, 16.884], [3.063, 4.144, 24.368], [2.173, 7.612, 18.92], [1.686, 4.143, 22.898], [0.564, 9.394, 22.601], [8.344, 5.887, 22.407], [8.338, 9.388, 22.406], [6.715, 2.206, 18.904], [4.349, 9.391, 23.998], [5.164, 9.687, 14.654], [5.817, 5.892, 22.6], [5.503, 7.642, 24.419], [1.124, 2.621, 14.424], [3.09, 9.392, 22.415], [6.969, 5.966, 16.221], [4.066, 10.387, 17.13], [5.282, 2.3, 20.3], [9.242, 3.452, 19.52], [8.308, 7.64, 24.359], [9.406, 0.719, 20.174], [9.548, 3.082, 16.497], [1.686, 7.644, 22.899], [1.408, 3.983, 20.763], [3.058, 0.642, 24.369], [2.718, 0.5, 18.461], [4.111, 3.956, 20.329], [4.354, 5.891, 23.996], [9.109, 8.536, 19.265], [6.938, 4.143, 22.893], [8.861, 0.195, 17.438], [10.749, 7.644, 24.423], [5.505, 4.142, 24.42], [3.06, 7.644, 24.371], [3.994, 0.785, 20.08], [6.562, 4.143, 20.762], [9.597, 9.391, 23.99], [3.094, 5.895, 22.414], [0.567, 2.394, 22.602], [5.813, 9.394, 22.603], [9.218, 6.228, 15.484], [9.599, 2.393, 23.991], [5.071, 9.546, 20.5], [10.588, 2.373, 20.475], [5.5, 0.643, 24.422], [7.496, 4.072, 18.9], [8.307, 0.644, 24.355], [10.747, 0.643, 24.419], [3.089, 6.128, 15.903], [1.075, 9.626, 18.598], [8.31, 4.145, 24.368], [7.02, 7.259, 14.612], [6.93, 0.644, 22.89], [8.341, 2.401, 22.407], [10.222, 4.899, 16.686], [0.57, 5.895, 22.606], [10.752, 4.141, 24.421], [7.62, 7.844, 17.17], [1.684, 0.643, 22.897], [9.599, 5.891, 23.993], [1.206, 7.822, 20.68], [5.991, 7.678, 20.806], [6.933, 7.643, 22.889], [5.052, 6.737, 16.124], [5.114, 5.756, 20.471], [6.322, 9.553, 18.9], [3.545, 8.948, 19.302], [3.092, 2.39, 22.416], [2.46, 4.103, 19.067], [5.814, 2.394, 22.602], [10.549, 9.541, 20.422], [1.052, 5.296, 18.126], [3.678, 5.66, 12.118], [2.191, 8.916, 11.573], [7.797, 5.919, 12.516], [2.663, 4.112, 13.006], [7.249, 7.726, 19.142], [7.294, 1.721, 10.326], [8.445, 5.303, 17.587], [6.093, 3.208, 10.228], [4.92, 1.245, 14.172], [7.159, 4.417, 14.663], [1.315, 5.076, 15.165], [4.243, 2.788, 15.421], [6.36, 5.918, 18.932], [9.439, 8.788, 17.127], [7.857, 2.629, 15.474], [3.391, 6.133, 19.429], [5.158, 7.729, 14.19], [5.904, 9.832, 16.64], [3.573, 6.509, 13.966], [8.878, 9.195, 14.957], [7.729, 0.508, 19.259], [1.784, 1.175, 16.605], [3.365, 10.22, 10.567], [8.802, 7.203, 13.679], [6.111, 3.993, 17.057], [10.427, 1.56, 17.322], [1.288, 2.276, 18.784], [7.693, 8.67, 12.087], [6.43, 0.606, 20.888], [2.961, 0.708, 14.14]]}, "run_times": ["melt and quench of 2 cells with the learned potential PET-MAD, 64 runs (174 atoms): 2,159 to 5,844 s each on 4 vCPUs (AMD EPYC, Intel Xeon).", "r²SCAN relaxation, 128 runs (174 atoms): 508 to 2,954 s each on 16 vCPUs (AMD EPYC, Intel Xeon).", "HSE06 single point, 4 runs (174 atoms): 959 to 1,443 s each on 16 vCPUs (AMD EPYC)."]}